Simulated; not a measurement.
{"formula": "Ti6Pd5Cu", "space_group": "Immm", "property": "relaxed structure and formation energy", "method": {"name": "r²SCAN", "program": "dft", "known_error": "On alloys and other crystals with few anions or none in our tests, it missed measured formation enthalpies by 0.05 eV per atom and volumes by 1.5% on average. Its competing phases and elements may have used any of our builds. Put on one zero, their energies agreed within 0.13 meV per atom in nine of ten, but about one magnetic run in fifty ended in another state."}, "notes": ["A learned potential took the relaxation's first steps, and DFT finished it. No distortion of lower symmetry was looked for, except any that an order of spins or orbitals brings, so the crystal may be unstable against one.", "The hull is built from a list of measured and predicted phases of these elements, in the same method. Most of those were relaxed by a learned potential and then loosely by DFT, which in a few left the potential's cell as it was.", "In our tests the cohesive energies of 22 transition metals missed by 0.4 eV per atom on average, and a compound carries its elements' errors in proportion.", "The states at the Fermi level are averaged over about 0.1 eV.", "A label such as Ti1 counts that element's sites, in the structure's order.", "The formation energy is relative to ω-Ti (lower in r²SCAN than its usual form), fcc Pd (ferromagnetic in r²SCAN, unlike the real metal; the moments lower that metal by about 10 meV per Pd atom) and fcc Cu.", "Our list of phases has no other structure of this formula, so none was compared.", "r²SCAN can give a metal moments that are too large, or that the real one lacks, and can choose the wrong order."], "values": {"formation_energy_eV_per_atom": -0.462, "energy_above_hull_meV_per_atom": 47, "cohesive_energy_eV_per_atom": 4.84, "band_gap_eV": 0.0, "states_at_fermi_level_per_eV_per_atom": 0.8, "unenhanced_sommerfeld_coefficient_mJ_per_K2_per_mol_of_atoms": 1.9, "density_g_per_cm3": 8.02, "volume_Å3_per_atom": 15.23, "magnetic_order": "antiferromagnetic", "kind_of_order_is_decided_in_this_method": true, "net_moment_μB_per_formula_unit": 0.0, "dimensions_of_bonding": 3, "is_polar": false, "nearest_neighbours_Å": {"Ti–Pd": 2.72, "Ti–Cu": 2.75}, "neighbours": {"Ti1": "6 Pd (2 at 2.72, 2 at 2.78 and 2 at 2.80 Å), 2 Cu at 2.75 Å and 4 Ti at 2.80 Å [cuboctahedron]", "Ti2": "1 Cu at 2.75 Å, 7 Pd at 2.76 to 2.82 Å and 4 Ti (2 at 2.80 and 2 at 2.83 Å) [cuboctahedron]", "Pd1": "8 Ti (4 at 2.77 and 4 at 2.78 Å) and 4 Pd at 2.82 Å [cuboctahedron]", "Pd2": "8 Ti (2 at 2.77, 4 at 2.78 and 2 at 2.80 Å) and 4 Pd (2 at 2.82 and 2 at 2.83 Å) [cuboctahedron]", "Pd3": "8 Ti (2 at 2.72, 4 at 2.76 and 2 at 2.82 Å), 2 Cu at 2.77 Å and 2 Pd at 2.83 Å [cuboctahedron]", "Cu": "8 Ti at 2.75 Å and 4 Pd at 2.77 Å [cuboctahedron]"}, "shortest_distances_of_other_pairs_Å": {"Cu–Cu": 3.96}, "lowest_mixture_of_other_formulas": [{"formula": "Ti2Pd", "space_group": "I4/mmm", "share_of_atoms": 0.5, "formation_energy_eV_per_atom": -0.453, "structure_is_from": "the Materials Project"}, {"formula": "Ti2Pd3Cu", "space_group": "P4mm", "share_of_atoms": 0.5, "formation_energy_eV_per_atom": -0.566, "structure_is_by_analogy": true}], "energy_above_that_mixture_meV_per_atom": 47}, "structure": {"cell": {"a": 3.965, "b": 7.731, "c": 11.926}, "sites": [["Ti", "4g", 0, 0.2529, 0], ["Ti", "8l", 0, 0.2487, 0.3346], ["Pd", "2b", 0, 0.5, 0.5], ["Pd", "4i", 0, 0, 0.1677], ["Pd", "4j", 0.5, 0, 0.3372], ["Cu", "2c", 0.5, 0.5, 0]], "relaxed_in": "r²SCAN", "before_relaxation": {"source": "a calculated one from the Alexandria database", "space_group": "Immm", "cell": {"a": 3.974, "b": 7.797, "c": 11.957}, "sites": [["Ti", "4g", 0, 0.2521, 0], ["Ti", "8l", 0, 0.2489, 0.334], ["Pd", "2b", 0, 0.5, 0.5], ["Pd", "4i", 0, 0, 0.1679], ["Pd", "4j", 0.5, 0, 0.3382], ["Cu", "2c", 0.5, 0.5, 0]]}}, "run_times": {"relaxation_and_ground_state": ["The learned potential PET-MAD, first guess at the structure, which DFT may not use (12 atoms): 20 s on 4 vCPUs (Intel Xeon).", "r²SCAN single point, 9 runs (12 atoms): from 14 s (48 k-points, spin-polarised) to 49 s (189 k-points, spin-polarised, light settings) on 4 vCPUs (AMD EPYC), summing to 4.7 min.", "r²SCAN single point, 23 runs (spin-polarised): from 9 s (12 atoms, 288 k-points, light settings) to 4.4 min (24 atoms, 150 k-points, light settings) on 16 vCPUs, summing to 17 min.", "r²SCAN relaxation, 4 runs (spin-polarised): from 16 s (12 atoms, 288 k-points, 6 steps) to 69 s (12 atoms, 640 k-points, 5 steps) on 16 vCPUs (AMD EPYC), summing to 3.1 min.", "r²SCAN single point, 3 runs (spin-polarised, light settings): from 1.8 min to 5.2 min (both of those: 24 atoms, 144 k-points) on 16 vCPUs (AMD EPYC), summing to 10 min.", "r²SCAN single point with band energies (24 atoms, 320 k-points, bands at 120 k-points, spin-polarised): 1.7 min on 16 vCPUs (AMD EPYC).", "Together these used 8.7 vCPU-hours."]}}